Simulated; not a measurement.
{"formula": "ZrF4", "space_group": "P-1", "property": "band gap", "method": {"name": "HSE06, without phonons or spin–orbit coupling, but for the values that name the coupling", "program": "dft"}, "notes": ["Coordinates of k are in the reciprocal axes of the conventional cell."], "structure": {"cell": {"a": 4.914, "b": 5.411, "c": 5.541, "alpha": 63.64, "beta": 70.2, "gamma": 83.46}, "sites": [["Zr", "2i", 0.2415, 0.2388, 0.0737], ["F", "1a", 0, 0, 0], ["F", "1b", 0, 0, 0.5], ["F", "2i", 0.0266, 0.4922, 0.7813], ["F", "2i", 0.4323, 0.8235, 0.235], ["F", "2i", 0.469, 0.672, 0.7853]], "relaxed_in": "r²SCAN", "starting_structure": "a calculated one from the Alexandria database"}, "values": {"band_gap_eV": 7.75, "gap_type": "indirect", "valence_top_at": "zone-boundary point k = (0, 0.5, 0)", "conduction_bottom_at": "zone-boundary point k = (0.5, 0, 0)", "least_direct_gap_eV": 7.9, "least_direct_gap_at": "zone-boundary point k = (0.5, 0, 0)", "band_gap_with_spin_orbit_eV": 7.75}, "ground_state": {"method": "r²SCAN", "program": "dft", "energy_above_hull_meV_per_atom": 45, "band_gap_eV": 6.2, "magnetic_order": "none"}, "notes_on_the_results": {"notes": ["Spin–orbit coupling doesn't change the gap in r²SCAN on this structure, and so is taken not to change HSE06's.", "The remaining notes are on the crystal's structure and ground state.", "The crystal lies 45 meV per atom above another structure of this formula, a measured one (COD 2019609) in space group P2_1/c."], "on_the_method": {"known_error": "In our tests on 19 halides to which it gave over 6 eV, HSE06 was 2 eV narrower than the measured gap on average."}}, "run_times": {"this_property": ["HSE06 single point with band energies (10 atoms, 48 k-points, bands at 7 k-points): 16 s on 16 vCPUs (Intel Xeon).", "r²SCAN+SOC single point with band energies (10 atoms, 80 k-points, with a search for the band edges over many further k-points): 11 s on 16 vCPUs (Intel Xeon).", "Together these used 7.2 vCPU-minutes.", "Of these, the runs added for a study of the band edges with spin–orbit coupling (methods run: r²SCAN+SOC) used 2.9 vCPU-minutes.", "A calculation may also rest on runs that weren't added for it."]}}